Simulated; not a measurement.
{"formula": "C9H5Cl2NO", "space_group": "P2/c", "property": "electric field gradients and quadrupole couplings", "method": {"name": "r²SCAN+rVV10", "program": "dft", "known_error": "In our tests on 74 crystals, 83 quadrupole couplings of various elements lay typically 10% from the measured ones, and within 25% four times in five, though small ones can be far off."}, "notes": ["The gradients are for atoms at rest. Vzz is the tensor's principal value of largest size. A coupling is the size of eQVzz/h, for the isotope's tabulated quadrupole moment Q (Stone, IAEA, INDC(NDS)-0833, 2021). A site's number counts its element's sites in the structure's order.", "Our tests had no ²H, and no ¹⁴N in a molecule. Where water or a CH₃, NH₃ or NH₄ group turns, a measured coupling is an average, and can be far smaller.", "The remaining notes are on the crystal's structure and ground state.", "In a crystal of molecules, the gap in r²SCAN+rVV10 was typically 35 to 45% narrower than by G₀W₀ in our tests."], "caution": "Some of these results are doubtful; see the notes after them.", "values": {"sites": {"C1": {"Vzz_1e21_V_per_m2": 3.21, "asymmetry": 0.58}, "C2": {"Vzz_1e21_V_per_m2": 2.93, "asymmetry": 0.12}, "C3": {"Vzz_1e21_V_per_m2": -1.56, "asymmetry": 0.97}, "C4": {"Vzz_1e21_V_per_m2": -2.71, "asymmetry": 0.07}, "C5": {"Vzz_1e21_V_per_m2": 3.78, "asymmetry": 0.2}, "C6": {"Vzz_1e21_V_per_m2": 2.2, "asymmetry": 0.34}, "C7": {"Vzz_1e21_V_per_m2": 3.21, "asymmetry": 0.71}, "C8": {"Vzz_1e21_V_per_m2": 3.18, "asymmetry": 0.82}, "C9": {"Vzz_1e21_V_per_m2": 2.3, "asymmetry": 0.33}, "H1": {"Vzz_1e21_V_per_m2": 2.77, "asymmetry": 0.08, "isotope": "2H", "quadrupole_coupling_size_MHz": 0.191, "highest_NQR_line_MHz": 0.147}, "H2": {"Vzz_1e21_V_per_m2": 2.62, "asymmetry": 0.12, "isotope": "2H", "quadrupole_coupling_size_MHz": 0.181, "highest_NQR_line_MHz": 0.141}, "H3": {"Vzz_1e21_V_per_m2": 2.81, "asymmetry": 0.06, "isotope": "2H", "quadrupole_coupling_size_MHz": 0.194, "highest_NQR_line_MHz": 0.149}, "H4": {"Vzz_1e21_V_per_m2": 2.82, "asymmetry": 0.03, "isotope": "2H", "quadrupole_coupling_size_MHz": 0.195, "highest_NQR_line_MHz": 0.148}, "H5": {"Vzz_1e21_V_per_m2": 2.86, "asymmetry": 0.08, "isotope": "2H", "quadrupole_coupling_size_MHz": 0.198, "highest_NQR_line_MHz": 0.152}, "O": {"Vzz_1e21_V_per_m2": 14.8, "asymmetry": 0.54, "isotope": "17O", "quadrupole_coupling_size_MHz": 9.15, "highest_NQR_line_MHz": 2.61}, "N": {"Vzz_1e21_V_per_m2": -8.31, "asymmetry": 0.14, "isotope": "14N", "quadrupole_coupling_size_MHz": 4.11, "highest_NQR_line_MHz": 3.22}, "Cl1": {"Vzz_1e21_V_per_m2": 35.8, "asymmetry": 0.14, "Vzz_axis": "towards a neighbouring C", "isotope": "35Cl", "quadrupole_coupling_size_MHz": 70.7, "highest_NQR_line_MHz": 35.5}, "Cl2": {"Vzz_1e21_V_per_m2": 35.6, "asymmetry": 0.09, "Vzz_axis": "towards a neighbouring C", "isotope": "35Cl", "quadrupole_coupling_size_MHz": 70.4, "highest_NQR_line_MHz": 35.2}}}, "structure": {"cell": {"a": 15.451, "b": 3.746, "c": 16.02, "beta": 118.52}, "sites": [["C", "4g", 0.0589, 0.093, 0.4309], ["C", "4g", 0.136, 0.1843, 0.5207], ["C", "4g", 0.1654, 0.1547, 0.8841], ["C", "4g", 0.1781, 0.3239, 0.811], ["C", "4g", 0.2306, 0.0975, 0.5419], ["C", "4g", 0.2484, 0.0792, 0.9742], ["C", "4g", 0.2727, 0.4221, 0.8318], ["C", "4g", 0.3428, 0.186, 0.99], ["C", "4g", 0.3548, 0.3552, 0.9204], ["H", "4g", 0.017, 0.1549, 0.0885], ["H", "4g", 0.0409, 0.2617, 0.7127], ["H", "4g", 0.1212, 0.3189, 0.5724], ["H", "4g", 0.2921, 0.1636, 0.6104], ["H", "4g", 0.4268, 0.4354, 0.9317], ["O", "4g", 0.103, 0.3897, 0.7254], ["N", "4g", 0.0725, 0.07, 0.865], ["Cl", "4g", 0.2915, 0.3758, 0.2449], ["Cl", "4g", 0.4453, 0.1013, 0.0988]], "relaxed_in": "r²SCAN+rVV10", "starting_structure": "a measured one from the Crystallography Open Database"}, "ground_state": {"method": "r²SCAN+rVV10", "program": "dft", "energy_above_hull_meV_per_atom": 282, "magnetic_order": "none"}, "notes_on_the_results": {"notes": ["By Löwdin's projections, Cl1's p orbital along the axis of Vzz holds 1.27 electrons, and the two across it 1.93 each on average; Cl2's p orbital along the axis of Vzz holds 1.27 electrons, and the two across it 1.94 each on average. These counts move charge from anions to cations, so they compare only between sites with like neighbours, and to about 0.03 electron. In our tests such counts followed large changes of a gradient, but not always those of about 10%.", "Where the asymmetry is near 1, Vzz's sign and axis say little."]}, "run_times": {"this_property": ["r²SCAN+rVV10 single point with electric field gradients (72 atoms, 56 k-points): 44 s on 16 vCPUs (Intel Xeon).", "r²SCAN+rVV10 single point (72 atoms, 56 k-points): 43 s on 16 vCPUs (Intel Xeon).", "Together these used 23 vCPU-minutes."]}}